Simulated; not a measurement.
{"formula": "Mg2Zr3Rh3", "space_group": "P6_3/mcm", "property": "orbital make-up of the electronic states", "method": {"name": "r²SCAN, with Löwdin's projections of the states", "program": "our DFT code", "known_error": "In our tests on 61 crystals, our DFT code and VASP agreed within 0.05 eV on a centre and 1 point on a share nine times in ten, but another choice of orbitals often changes a share by 10 to 60% of itself, and typically moves a centre by 0.1 eV, or by 0.3 for an early metal's d and 0.7 for a metal's p."}, "notes": ["Our DFT code projects the states on free atoms' orbitals, made orthogonal by Löwdin's method, and our own script averages over energy, so counts and shares are approximate.", "A shell's centre is the mean energy of the middle 80% of its filled states, over all its element's atoms, and its marks are the means around their 10% and 90% points. Its count includes its share of the bonds, so a formally empty shell has one too.", "Energies are from the Fermi level, and states are counted down to −12 eV, or −17 for Zr 4d. A shell may have gaps between its marks, so its centre is a mean and needn't be a level. Weight in a distant band can pull a mark far out, and the centre too.", "Densities of states are of both spins, and are converged to about 5%, except beside narrow peaks and in dips. Those at the Fermi level are averaged over about 0.1 eV, so beside a steep edge they take in its tail.", "The rest of the states lies in shells that aren't named, such as most elements' outer s, or in no orbital, as between the atoms. Most metals' empty p shells aren't projected on, so their neighbours' counts and shares take in part of that weight."], "values": {"filled_shells": {"Zr 4d": {"electrons_per_atom": 3.0, "centre_eV": -2.27, "lower_mark_eV": -4.0, "upper_mark_eV": -0.4}, "Rh 4d": {"electrons_per_atom": 8.5, "centre_eV": -2.82, "lower_mark_eV": -3.9, "upper_mark_eV": -1.6}}, "states_at_the_fermi_level_per_eV_per_atom": 0.75, "mean_states_per_eV_per_atom_in_ranges_from_the_fermi_level": {"−1.5 to 0 eV": 0.61, "−0.3 to 0 eV": 0.64, "0 to 0.3 eV": 0.77, "0 to 1.5 eV": 0.72}, "shares_at_the_fermi_level_percent": {"Zr 4d": 53, "Rh 4d": 17, "the rest": 30}, "states_at_the_fermi_level_per_eV_per_atom_of_its_element": {"Zr 4d": 1.06, "Rh 4d": 0.33}}, "structure": {"cell": {"a": 7.842, "c": 5.437}, "sites": [["Mg", "4d", "1/3", "2/3", 0], ["Zr", "6g", 0.2504, 0, 0.25], ["Rh", "6g", 0.6085, 0, 0.25]], "relaxed_in": "r²SCAN", "starting_structure": "a calculated one from the Alexandria database"}, "ground_state": {"method": "r²SCAN", "program": "our DFT code", "energy_above_hull_meV_per_atom": 11, "magnetic_order": "none"}, "notes_on_the_results": {"notes": ["Within 1.5 eV of the Fermi level the density of states, per eV and atom and averaged over about 0.1 eV, is highest (1.32) at the upper end of that range. Within 1.5 eV of the Fermi level it is lowest (0.39) at +0.85 eV."]}, "run_times": {"this_property": ["Our DFT code, r²SCAN single point with density of states (16 atoms, 252 k-points, 1,200-point k-mesh for the density of states): 31 s on 16 vCPUs (AMD EPYC)."]}}